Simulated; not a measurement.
{"material": "rutile TiO₂ with 2 Ge for Ti in 8 formula units, with its cations in a quasi-random order, stress-free", "wanted": "its permittivity, soft modes and gap, as a capacitor's dielectric", "series": ["rutile TiO₂ with 2 M for Ti in 8 formula units, with its cations in a quasi-random order, stress-free: M changes", "rutile TiO₂ with n times 1 Ge for Ti, with its cations in a quasi-random order, stress-free: the share changes"], "method": "Plane-wave PAW DFT in VASP 6.6.1 (a patched build, r10), at 0 K and without spin, in a neutral periodic cell, Ti₆Ge₂O₁₆. It has a cutoff of 600 eV, mostly the GW potentials, a correction for Pulay stress, and 16 k-points, moved a quarter of a step off Γ. Its cations' order is the one in that cell whose pair correlations are nearest to a random alloy's. The learned potential PET-MAD searched for distortions from 34 shaken starts, and PBEsol relaxed its lowest minimum. As the cell repeats, its added Ge atoms form endless rows of sites under 4.7 Å apart. Each functional relaxed the atoms and the lattice itself, and went on downhill wherever a vibration at Γ was unstable, alone or with a strain, whose stiffness was taken from the learned potential. So only distortions with this cell's period were tried. Force constants are by central differences: along all 69 directions in PBEsol, and along the soft and polar ones (13 in r²SCAN+rVV10 and 13 in the LDA) in the others, with PBEsol's between the rest. Optical permittivities and Born charges are by perturbation theory, which VASP doesn't have for meta-GGAs. So each permittivity that is labelled r²SCAN+rVV10 has that functional's structure and forces, but PBEsol's optical part and Born charges on that structure. For fields of 1 MV/cm, the atoms are relaxed at fixed strain under the field's forces on their zero-field Born charges, with the symmetry that the field leaves. Gaps are on a finer mesh through Γ. A hybrid's is for the r²SCAN+rVV10 structure, as PBEsol's gap there plus the hybrid's change from it on a coarse mesh. The dielectric-dependent hybrid is PBE0 with its share of exact exchange set to 1 over PBEsol's mean optical permittivity there. In r²SCAN+rVV10 the force on an atom of Ge has a numerical ripple as it crosses the real-space grid. That was measured by sliding the whole crystal rigidly, at one k-point, and taken off the force constants, though some of it remains in the structure and in the values in a field. ", "definitions": "Permittivities are relative and at fixed strain, for one domain with classical ions at 0 K, and have no part from moving walls, hopping defects or carriers. a, b and c are the conventional axes of the ideal rutile structure, as this cell deforms them. Where it shears them, values along a, b and c are along the three perpendicular directions that lie nearest to them. A mean is a third of the trace. A numerical range is for every force constant being 0.1 eV/Å² stiffer or softer, and a permittivity is given as over a value where a direction that carries a dipole is too flat to resolve. The permittivity between two fields is the change in electric displacement over the change in field, each applied to the relaxed cell. An axis's soft mode is the lowest transverse vibration that gives at least a tenth of the ions' permittivity along it, or else the one that gives most. Where several give about a tenth, a slight change in the forces can change which that is. A negative frequency is an imaginary one. A polar distortion is one that allows a polarisation which the ions on their ideal sites wouldn't, and may be only a dopant's off-centring. Shifts are from the nearest ideal sites, less the anions' mean shift. Their polarisation has no part from the electrons, and includes that of the atoms that move around a dopant or vacancy, which isn't ferroelectricity. Space groups hold within 0.012 Å, and coordinations are Hoppe's effective ones. A cell's framework is the bonds of the cations on Ti's sites, up to 1.3 times each one's mean length. The cell counts as its phase while it keeps most of the ideal framework's bonds, gains few others, and keeps roughly its shape, so it may be tilted, distorted, or rebuilt around a dopant.", "known_errors": ["Against measurements, where the first method is judged by marks that were set beforehand. In these checks alone, a cell with any polar distortion counts as having a 1/ε of 0, since none of the measured crystals is ferroelectric.", "1/ε of rutile, anatase, SnO₂ and GeO₂ at room temperature, in r²SCAN+rVV10, PBEsol and the LDA: 7 values are off by a mean 27%, 31% and 21%, or with signs −23%, −31% and −19% (mark 20%). That misses.", "1/ε of rutile, titanates and BaZrO₃ under 50 K, in r²SCAN+rVV10, PBEsol and the LDA: 6 values are off by a mean 32%, 49% and 31%, or with signs −27%, −49% and −2.7% (mark 20%). That misses.", "1/ε between undoped oxides or their axes, in r²SCAN+rVV10, PBEsol and the LDA: 20 changes are off by 23%, 24% and 26% of their mean size (mark 50%); the sign is right in 20, 20 and 20 of 20 (mark 80%). That passes. Scored again afterwards, with each polar cell's own permittivity: 20 changes are off by 24%, 26% and 26% of their mean size; the sign is right in 20, 19 and 20 of 20.", "1/ε with doping or alloying, in rutile, perovskites and MgO, where Al in rutile has only a sign, in r²SCAN+rVV10, PBEsol and the LDA: 7 changes are off by 132%, 122% and 136% of their mean size (mark 50%); the sign is right in 8, 5 and 7 of 10 (mark 80%). That misses. Scored again afterwards, with each polar cell's own permittivity: 7 changes are off by 62%, 72% and 63% of their mean size; the sign is right in 8, 6 and 7 of 10.", "SrTiO₃'s permittivity between ±1 MV/cm at room temperature, from a fit that is probably extrapolated, and which of two directions in rutile a field lowers more, in r²SCAN+rVV10, PBEsol and the LDA: 1 value is off by 39%, 54% and 17%, or with signs 39%, 54% and 17% (mark 30%); the sign is right in 1, 1 and 1 of 1 (mark 100%). That misses.", "Undoped oxides' soft modes at room temperature, in r²SCAN+rVV10, PBEsol and the LDA: 11 values are off by a mean 17%, 27% and 15%, or with signs −14%, −27% and −9% (mark 15%). That misses.", "Undoped oxides' lattice constants at room temperature, in r²SCAN+rVV10, PBEsol and the LDA: 12 values are off by a mean 0.2%, 0.3% and 1.2%, or with signs −0.2%, −0.3% and −1.2% (mark 0.5%). That passes.", "Undoped oxides' optical permittivity, which for the first method is PBEsol's on its structure, in r²SCAN+rVV10, PBEsol and the LDA: 7 values are off by a mean 15%, 16% and 15%, or with signs 15%, 16% and 15% (mark 10%). That misses.", "Undoped oxides' gaps, mostly optical ones, in HSE06, the dielectric-dependent hybrid, r²SCAN+rVV10, PBEsol and the LDA: 18 values are off by a mean 8%, 6%, 29%, 42% and 40%, or with signs −2.6%, 3.0%, −29%, −42% and −40% (mark 10%); 11 changes are off by 38%, 20%, 38%, 48% and 43% of their mean size (mark 50%); the sign is right in 10, 11, 10, 9 and 10 of 11 (mark 80%). That passes.", "Undoped rutile TiO₂ is much too soft here. Its permittivity in r²SCAN+rVV10 is about 270 along a and 440 along c, against a measured 90 and 167 at room temperature, and 115 and 251 at 4 K (Samara and Peercy). So it probably turns polar too readily with strain or dopants. In PBEsol even the stress-free crystal distorts, by its vibration at (½, ½, ¼), which the real one doesn't.", "A ferroelectric cell's permittivity is that of one frozen domain. So a dopant or strain that makes it more polar can lower it here, and yet raise it at room temperature, by bringing the Curie point nearer. No such permittivity has a check against measurements.", "A finer k-mesh moved a soft mode's force constant by up to 0.1 eV/Å² in rutile, anatase and SrTiO₃, which is about 3% of a permittivity of 100, and 30% of one of 1,000. Equivalent axes can differ by as much. Four cases were repeated whole on finer meshes, which moved their gaps by under 1%.", "In the first 63 repeats in Quantum ESPRESSO, with other potentials, PBEsol's 1/ε differed by a median 3%. Soft crystals differed more: KTaO₃'s permittivity was about 330 here and 2,500 there, and BaO's 109 and 75.", "A doped cell is one arrangement, and not an average over them. So the arrangement, and the cell's shape, can decide the sign of a change, and of a trend with the share.", "The learned potential slightly favours polar forms. Of the first 135 cells that were searched again from another seed, two ended lower, by 1 and 4 meV per formula unit. "], "doubts": ["Some of these results are doubtful; see the notes after them."], "static_permittivity_along_a_b_c": {"r²SCAN+rVV10": [274, 274, 68.4], "PBEsol": [175, 178, 73.9], "LDA": [350, 350, 68.1]}, "mean_static_permittivity": {"r²SCAN+rVV10": 205, "PBEsol": 142, "LDA": 256}, "principal_static_permittivities": {"r²SCAN+rVV10": [68.3, 245, 302], "PBEsol": [73.6, 172, 181], "LDA": [68.1, 327, 374]}, "optical_permittivity_along_a_b_c": {"PBEsol on the r²SCAN+rVV10 structure": [6.61, 6.61, 7.71], "PBEsol": [6.49, 6.49, 7.65], "LDA": [6.62, 6.62, 7.69]}, "along b (the most polarisable axis in PBEsol)": {"static_permittivity's_numerical_range": {"r²SCAN+rVV10": [215, 466], "PBEsol": [158, 208], "LDA": [245, "no upper bound"]}, "permittivity_between_fields_of_±1_MV_per_cm": {"r²SCAN+rVV10": 154, "PBEsol": 192, "LDA": 151}, "polarisation_gained_in_each_field_uC_per_cm2": {"r²SCAN+rVV10": [13.93, 13.19], "PBEsol": [13.69, 20.16], "LDA": [13.26, 13.26]}, "energy_stored_in_each_field_J_per_cm3": {"r²SCAN+rVV10": [5.37, 5.3], "PBEsol": [5.26, 5.05], "LDA": [5.15, 5.15]}}, "soft_mode_along_a_b_c_per_cm": {"r²SCAN+rVV10": [31, 31, 250], "PBEsol": [43, 53, 235], "LDA": [22, 22, 252]}, "its_share_of_the_ions'_permittivity": {"r²SCAN+rVV10": [0.33, 0.33, 0.7], "PBEsol": [0.18, 0.35, 0.32], "LDA": [0.15, 0.15, 0.93]}, "the_cell's_lowest_and_highest_optical_vibration_per_cm": {"PBEsol": [43, 802]}, "gap_eV": {"r²SCAN+rVV10": 2.08, "PBEsol": 1.68, "LDA": 1.62, "HSE06": 3.32, "dielectric-dependent hybrid": 3.03}, "dielectric-dependent_hybrid's_share_of_exact_exchange": 0.143, "space_group": {"r²SCAN+rVV10": "Cm, barely polar", "PBEsol": "P1, with a polar distortion", "LDA": "Imm2, barely polar"}, "a_b_c_A": {"r²SCAN+rVV10": [4.538, 4.538, 2.94], "PBEsol": [4.552, 4.552, 2.935], "LDA": [4.509, 4.509, 2.915]}, "angles_deg": {"r²SCAN+rVV10": [90.0, 90.0, 90.0], "PBEsol": [90.1, 90.0, 90.1], "LDA": [90.0, 90.0, 90.0]}, "volume_per_formula_unit_A3": {"r²SCAN+rVV10": 30.27, "PBEsol": 30.4, "LDA": 29.63}, "mean_polar_shift_of_Ti_along_a_b_c_A": {"r²SCAN+rVV10": [0.0, 0.0, 0.0], "PBEsol": [0.004, 0.016, 0.001], "LDA": [0.0, 0.0, 0.002]}, "polarisation_of_the_ions'_shifts_by_formal_charges_uC_per_cm2": {"r²SCAN+rVV10": 0.6, "PBEsol": 2.2, "LDA": 0.1}, "what_explains_them_in_r²SCAN+rVV10": {"by_element": {"Ti": {"mean_bond_A": 1.95, "shortest_bond_A": 1.918, "coordination": 6.0, "largest_shift_A": 0.05, "mean_PBEsol_born_charge_along_a_b_c_e": [6.13, 6.13, 7.16]}, "Ge": {"mean_bond_A": 1.903, "shortest_bond_A": 1.878, "coordination": 6.0, "largest_shift_A": 0.02, "mean_PBEsol_born_charge_along_a_b_c_e": [4.6, 4.6, 5.39]}, "O": {"largest_shift_A": 0.07, "mean_PBEsol_born_charge_along_a_b_c_e": [-2.88, -2.88, -3.36]}}, "framework's_bonds": {"ideal": 48, "lost": 0, "new": 0}, "valence_edge": {"over_the_mean_potential_at_the_oxygen_cores_eV": 122.91, "elements'_shares": {"O": 0.99}}, "conduction_edge": {"over_the_mean_potential_at_the_oxygen_cores_eV": 124.99, "elements'_shares": {"Ti": 0.83, "O": 0.09, "Ge": 0.07}}}, "changes": {"from": "rutile TiO₂, stress-free", "1000 over the mean static permittivity": {"r²SCAN+rVV10": 1.8, "PBEsol": 4.9, "LDA": -0.2, "methods_agree_on_the_sign": "too close to tell"}, "the permittivity between fields of ±1 MV/cm along the most polarisable axis": {"r²SCAN+rVV10": -150.0, "PBEsol": -223.0, "LDA": -121.0, "methods_agree_on_the_sign": "yes"}, "the gap, in eV": {"r²SCAN+rVV10": -0.13, "PBEsol": -0.19, "LDA": -0.22, "HSE06": -0.08, "dielectric-dependent hybrid": 0.03, "methods_agree_on_the_sign": "no"}}, "wholly_in_r²SCAN+rVV10": {"method": "The same structure and force constants, with r²SCAN+rVV10's own optical permittivity and Born charges, from finite fields on a k-mesh of their own. In tests in PBEsol, such meshes made the optical permittivity 2 to 3% too low.", "static_permittivity_along_a_b_c": [261, 261, 64.4], "optical_permittivity_along_a_b_c": [5.74, 5.74, 6.72]}, "r²SCAN+rVV10_structure": {"cell_A": [[4.538, 4.538, 0.0], [4.539, -4.539, 0.001], [-4.539, 0.001, -5.881]], "fractional_positions": {"Ti": "0.3757 0.8809 0.7514; 0.8752 0.3710 0.7504; 0.2503 0.2574 0.5005; 0.6243 0.1232 0.2487; 0.9999 0.9951 0.9997; 0.7491 0.7470 0.4982", "Ge": "0.1248 0.6261 0.2497; 0.5015 0.5019 0.0030", "O": "0.3804 0.1883 0.7608; 0.3803 0.5726 0.7606; 0.0531 0.7456 0.4919; 0.4388 0.7456 0.4919; 0.1257 0.3257 0.2514; 0.1264 0.9272 0.2527; 0.1993 0.5036 0.0068; 0.8736 0.0677 0.7472; 0.8736 0.6780 0.7473; 0.5551 0.2504 0.5010; 0.9458 0.2504 0.5010; 0.6207 0.4257 0.2413; 0.3022 0.9987 0.9978; 0.6957 0.9987 0.9978; 0.6209 0.8156 0.2419; 0.8076 0.5036 0.0068"}}, "notes_on_the_results": {"doubts": ["In r²SCAN+rVV10 and the LDA a vibration that carries a dipole is so soft that the static permittivity along b (the most polarisable axis in PBEsol) is uncertain by more than 20%.", "The cell has a polar distortion in r²SCAN+rVV10 and PBEsol but not in the LDA, so their static permittivities may lie on opposite sides of a polar instability.", "In PBEsol a field of 1 MV/cm seems to switch the cell to another polarisation or form, which may even lie slightly lower, so the permittivity between the fields includes that jump, and may not be reversible.", "In PBEsol the cell is polar, so its permittivity may be a frozen ferroelectric's, and far from that at room temperature."]}, "run_times": ["a search with the learned potential PET-MAD, 6 runs (24 atoms): 45 to 77 s each on 16 vCPUs (AMD EPYC).", "PBEsol relaxation in VASP, 14 runs (24 atoms): 62 to 646 s each on 16 vCPUs (AMD EPYC, Intel Xeon).", "PBEsol forces on displaced atoms in VASP, 23 runs (24 atoms): 512 to 1,605 s each on 16 vCPUs (AMD EPYC, Intel Xeon).", "r²SCAN+rVV10 relaxation in VASP, 8 runs (24 atoms): 373 to 1,878 s each on 16 vCPUs (AMD EPYC, Intel Xeon).", "PBEsol permittivity and Born charges by perturbation theory in VASP, 5 runs (24 atoms): 612 to 1,296 s each on 16 vCPUs (AMD EPYC).", "r²SCAN+rVV10 forces on displaced atoms in VASP, 12 runs (24 atoms): 548 to 1,099 s each on 16 vCPUs (AMD EPYC, Intel Xeon).", "r²SCAN+rVV10 forces on a crystal that slides across the grid in VASP, 4 runs (24 atoms): 154 to 964 s each on 16 vCPUs (Intel Xeon).", "r²SCAN+rVV10 relaxation under constant forces in VASP, 6 runs (24 atoms): 684 to 1,686 s each on 16 vCPUs (AMD EPYC, Intel Xeon).", "r²SCAN+rVV10 levels on a fine mesh in VASP (24 atoms): 378 s on 16 vCPUs (Intel Xeon).", "PBEsol relaxation under constant forces in VASP, 3 runs (24 atoms): 228 to 1,264 s each on 16 vCPUs (AMD EPYC).", "PBEsol levels on a fine mesh in VASP, 7 runs (24 atoms): 126 to 416 s each on 16 vCPUs (AMD EPYC, Intel Xeon).", "LDA relaxation in VASP, 6 runs (24 atoms): 74 to 989 s each on 16 vCPUs (AMD EPYC).", "LDA forces on displaced atoms in VASP, 5 runs (24 atoms): 205 to 753 s each on 16 vCPUs (AMD EPYC, Intel Xeon).", "LDA permittivity and Born charges by perturbation theory in VASP (24 atoms): 1,245 s on 16 vCPUs (AMD EPYC).", "LDA relaxation under constant forces in VASP (24 atoms): 687 s on 16 vCPUs (AMD EPYC).", "LDA levels on a fine mesh in VASP (24 atoms): 188 s on 16 vCPUs (Intel Xeon).", "HSE06 single point in VASP, 6 runs (24 atoms): 472 to 796 s each on 32 vCPUs (AMD EPYC, Intel Xeon).", "dielectric-dependent hybrid single point in VASP (24 atoms): 579 s on 32 vCPUs (AMD EPYC).", "r²SCAN+rVV10 permittivity and Born charges in finite fields in VASP (24 atoms): 921 s on 32 vCPUs (Intel Xeon)."]}